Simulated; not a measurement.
{"formula": "Ba3Ta2Se9", "space_group": "P2_1/c", "property": "the band gap in LAK, TASK, mTASK or HLE17, semilocal stand-ins for a hybrid", "method": {"name": "a meta-GGA made for gaps, starting from the crystal as relaxed in r²SCAN+rVV10", "program": "VASP 6.6.1", "settings": {"functional": "mTASK"}, "run_in": "mTASK", "in_general": "Each meta-GGA is self-consistent on the ground state's structure and magnetic order, without spin–orbit coupling. Against measured gaps, our mean signed errors for s–p semiconductors and for insulators over 4.5 eV were: TASK +0.1 and −0.5 eV, mTASK +0.4 and +0.5, LAK −0.2 and −2.4, HLE17 −0.3 and −1.7, and r²SCAN −0.6 and −2.5. All were low for oxides with empty d shells, and TASK averaged −0.7 in oxides and fluorides. VASP gives the levels, and our own scripts find the band edges. Any check in GPAW calls Libxc through a wrapper of our own for LAK and HLE17, and makes some of its PAW files afresh."}, "values": {"band_gap_in_mTASK_in_eV": 2.04, "excess_of_the_least_direct_gap_over_the_band_gap_in_mTASK_in_eV": 0}, "structure": {"cell": {"a": 7.366, "b": 12.394, "c": 17.605, "beta": 97.38}, "sites": [["Ba", "4e", 0.2381, 0.0871, 0.0848], ["Ba", "4e", 0.2475, 0.0638, 0.4175], ["Ba", "4e", 0.2505, 0.7477, 0.7472], ["Ta", "4e", 0.2163, 0.0624, 0.8508], ["Ta", "4e", 0.2757, 0.0682, 0.6527], ["Se", "4e", -0.0006, 0.0232, 0.2501], ["Se", "4e", 0.0073, 0.652, 0.5808], ["Se", "4e", 0.0084, 0.1932, 0.6175], ["Se", "4e", 0.195, 0.5841, 0.0703], ["Se", "4e", 0.2467, 0.2304, 0.7553], ["Se", "4e", 0.3185, 0.5787, 0.4385], ["Se", "4e", 0.4624, 0.21, 0.8798], ["Se", "4e", 0.4954, 0.5136, 0.2566], ["Se", "4e", 0.4897, 0.1611, 0.5816]], "relaxed_in": "r²SCAN+rVV10", "starting_structure": "a measured one from the Crystallography Open Database"}, "notes_on_the_results": {"notes": ["Band gap in mTASK, by VASP, on the structure that r²SCAN+rVV10 gave: 2.04 eV, direct, at Γ.", "Band gap in r²SCAN+rVV10 itself, by our DFT code in the ground state: 1.51 eV, direct, at Γ."]}, "run_times": {"this_calculation": ["VASP, mTASK ground state and band-edge search (56 atoms, 6 k-points): 1.8 h on 60 vCPUs (AMD EPYC)."]}}